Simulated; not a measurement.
{"formula": "MgZr2TiC", "space_group": "P4/mmm", "property": "plasma frequency and Fermi velocity", "method": {"name": "r²SCAN", "program": "The DFT code and BoltzTraP2 26.3.1", "known_error": "In our tests on 28 metals, its plasma frequencies missed the measured ones by 13% in the median and were mostly too high, most of all in the magnets Fe and FeSn, at 1.7 and 2.6 times the measured."}, "notes": ["The sums over the Fermi surface are at 300 K, without spin–orbit coupling. The plasma frequency is Drude's, unscreened. All electrons are taken to have one mean free path λ, which isn't calculated. Correlations that make electrons heavier are left out.", "These are the figures of the magnetic order that is given, and can change much with that order."], "caution": "Some of these results are doubtful; see the notes after them.", "values": {"plasma_frequency_eV": 1.62, "rms_fermi_velocity_1e5_m_per_s": 2.51, "resistivity_times_mean_free_path_1e-16_ohm_m2": 52.2, "lowest_plasma_frequency_eV": 1.35, "highest_plasma_frequency_eV": 1.74, "resistivity_times_mean_free_path_along_best_axis_1e-16_ohm_m2": 49.2, "resistivity_times_mean_free_path_along_worst_axis_1e-16_ohm_m2": 59.7}, "structure": {"cell": {"a": 4.593, "c": 4.27}, "sites": [["Mg", "1a", 0, 0, 0], ["Zr", "2e", 0, 0.5, 0.5], ["Ti", "1c", 0.5, 0.5, 0], ["C", "1d", 0.5, 0.5, 0.5]], "relaxed_in": "r²SCAN", "starting_structure": "a calculated one from the Alexandria database"}, "ground_state": {"method": "r²SCAN", "program": "dft", "energy_above_hull_meV_per_atom": 68, "magnetic_order": "antiferromagnetic"}, "notes_on_the_results": {"notes": ["The plasma frequency is 1.74 eV in the ab plane and 1.35 along c, with a root mean square of 1.62. On their own k-mesh, these sums have 0.29 states per eV and atom at the Fermi level.", "The resistivity times λ is 49.2 × 10⁻¹⁶ Ω m² in the ab plane and 59.7 along c, with a harmonic mean of 52.2.", "A check of the slopes at some points suggests that the interpolation makes the plasma frequency about 4% too low.", "The remaining notes are on the crystal's structure and ground state.", "Only some starts reach its moments, and DFT often gives such a metal moments that the real one lacks, so this one's may not be real."]}, "run_times": {"this_property": ["r²SCAN single point with band energies, 32 runs (10 atoms, 8×8×8 k-mesh, spin-polarised): from 15 s (bands at 50 k-points) to 52 s (bands at 930 k-points) on 16 vCPUs, summing to 20 min.", "BoltzTraP2, band interpolation and Boltzmann transport, 5 runs (10 atoms, 12 bands): from 6 s (50 irreducible k-points) to 39 s (1,800 irreducible k-points) on 4 vCPUs (AMD EPYC), summing to 67 s.", "BoltzTraP2, band interpolation and Boltzmann transport, 2 runs (10 atoms, 12 bands): 2.2 min (4,851 irreducible k-points) and 18 min (13,950 irreducible k-points) on 32 vCPUs.", "Together these used 16 vCPU-hours."]}}